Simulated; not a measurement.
{"material": "amorphous Al₂O₃", "defect": "Bi in place of Al", "method": "These results are calculated by density functional theory, in the hybrid HSE06 unless a key names another functional. The film is modelled by 6 periodic cells, with no surface, which were chosen from 8 for a low energy and a wide gap. First the learned potential PET-MAD-S 1.6 quenched them from the melt at about 60 K/ps, with springs to keep hot anions from pairing. r²SCAN then aged each by keeping whichever of over 100 local disturbances lowered it, and r²SCAN+rVV10 relaxed it to zero stress. Plain r²SCAN then relaxed its atoms once more. Each site is a random Al atom of a cell. The film only relaxes about the defect, and isn't melted or annealed with it, so an impurity that was there during growth may be bonded otherwise. Our plane-wave PAW DFT code relaxed each charge at fixed volume and spin, first in r²SCAN (500 eV) from distorted starts and from the neighbouring charges' structures, and then in HSE06 (450 eV) from the best of those, and at some sites also from the bond that two holes make in the cell with nothing added, at the k-point (¼, ¼, ¼), with Γ too for the band edges. Spin–orbit coupling and zero-point motion are left out. Charged cells have Kumagai and Oba's correction, and vertical levels that of Gake et al., both in our own code, with the film's dielectric constants from perturbation theory in r²SCAN, at Γ in one to three of its cells. A carrier that is trapped away from the defect gets a point charge of its own, even in a neutral cell. Where such a neutral has one pair and no spin, the defect's point charge is shifted by the dipole of the ions' moves. With a distant carrier the correction is rough, and can be off by more than the error stated below.", "known_error": "In our tests, mostly on vacancies, H and main-group guests in oxides and nitrides, a site's thermodynamic level in HSE06 moved by 0.05 eV in VASP at the same structures (root mean square), by 0.2 in a cell four times as large, and by 0.2 with 60% more starts, which moved a mean of six sites by 0.1. Most hardly moved, and a few by 1 eV or more. Those starts moved HSE06's vertical levels by 0.4 eV, and formation energies in both HSE06 and r²SCAN by 0.2, apart from two sites in Si₃N₄. Where we compared them, HSE06's gaps of such cells lay from about 1.5 eV under measured ones (SiO₂ and AlN) to about 1 over (Nb₂O₅), so whether a level near an edge is in a real film's gap isn't settled.", "check_against_measurements": "In HSE06, eleven vertical levels in amorphous oxides were 0.9 eV from measured absorption, photoemission and detrapping energies (root mean square), which misses our bar of 0.6, though an absorption also has the attraction that these leave out. The error in a change was 1.2 eV, against 2.1 for predicting none. HSE06's thermodynamic levels in two silicate glasses failed against redox potentials in melts: under 80% of pairs were in order, and changes were worse than predicting none. A melt compensates each charge and these cells don't, and the errors follow the defect's charge, by about 1 eV for each unit.", "definitions": "A level is the Fermi level at which two relaxed charges are equal in energy, whatever barrier lies between them. A vertical level keeps the atoms of its first charge, and has no attraction between electron and hole. Each method's edges are its own highest filled and lowest empty levels of the same cell with nothing added. They can be tail states, and they and the film's own traps can lie on the miscoordinated atoms that a fast quench leaves. U is the level at which a charge gains an electron less that at which it loses one. It is given only at sites where every carrier is on or beside the defect, and the spin on the Bi changes in both steps with no bond between anions made or broken, so its mean needn't be the difference of the mean levels. A carrier counts as spread if under about half of it lies in a sphere of 15 atoms' volume. So small a cell can't hold a shallow, hydrogen-like state. A state with no unpaired electron is spin-restricted. Some vertical levels' final states were also tried with two unpaired electrons, of parallel or opposed spins, and the lowest that is on or beside the defect counts. Each method has its own state of each charge, which is the lowest that it found before any correction, except that one with a spread carrier has to be 0.7 eV lower to count, and one with a carrier trapped elsewhere 0.5 eV. Charges that weren't tried can be lower, as the film itself can trap further carriers. A bond is any contact within 0.45 Å of the covalent radii's sum that no third atom bridges at over 80°. But two cations, or two anions, that have two N or O neighbours in common count as bonded only if they share a filled orbital near the gap. Formation energies have the Fermi level at the method's own valence edge, and exchange atoms with rhombohedral Bi and fcc Al. They leave out what the glass itself gained, where undoing the defect shows a gain. If the Bi held all the change, its formal valence would be the charge plus 3.", "charges_tried": ["+2", "+1", "0", "−1"], "sites": 6, "levels": [{"charges": "+2/+1", "above_valence_edge_in_hse06_ev": {"mean": 0.88, "standard_deviation": 0.63, "sites": 6}, "below_conduction_edge_in_hse06_ev": {"mean": 4.58, "standard_deviation": 0.59, "sites": 6}, "above_valence_edge_by_site_in_hse06_ev": [1.91, 0.67, 0.64, 0.14, 1.34, 0.57], "above_valence_edge_where_all_carriers_are_on_or_beside_the_defect_in_hse06_ev": {"mean": 0.92, "standard_deviation": 0.7, "sites": 5}, "above_valence_edge_in_r2scan_ev": {"mean": -0.06, "standard_deviation": 0.66, "sites": 6}, "notes_on_hse06": ["At 2 of the 6 sites the spin changes on the atoms beside the Bi, and hardly on the Bi itself.", "At 1 of the 6 sites a carrier lies mainly on the film's atoms beyond the defect's first neighbours at charge +2 and +1, in a trap that the film has anyway or that the defect made."]}, {"charges": "+1/0", "above_valence_edge_in_hse06_ev": {"mean": 0.93, "standard_deviation": 0.6, "sites": 6}, "below_conduction_edge_in_hse06_ev": {"mean": 4.53, "standard_deviation": 0.57, "sites": 6}, "above_valence_edge_by_site_in_hse06_ev": [1.98, 0.39, 0.95, 0.29, 0.99, 1.01], "above_valence_edge_where_all_carriers_are_on_or_beside_the_defect_in_hse06_ev": {"mean": 1.04, "standard_deviation": 0.6, "sites": 5}, "above_valence_edge_in_r2scan_ev": {"mean": 0.22, "standard_deviation": 0.58, "sites": 6}, "notes_on_hse06": ["At 2 of the 6 sites the spin changes on the atoms beside the Bi, and hardly on the Bi itself.", "At 1 of the 6 sites a carrier lies mainly on the film's atoms beyond the defect's first neighbours at charge +1, in a trap that the film has anyway or that the defect made."]}, {"charges": "0/−1", "above_valence_edge_in_hse06_ev": {"mean": 4.87, "standard_deviation": 0.43, "sites": 6}, "below_conduction_edge_in_hse06_ev": {"mean": 0.59, "standard_deviation": 0.42, "sites": 6}, "above_valence_edge_by_site_in_hse06_ev": [5.42, 4.95, 4.29, 4.89, 4.46, 5.21], "above_valence_edge_in_r2scan_ev": {"mean": 4.0, "standard_deviation": 0.42, "sites": 6}}, {"charges": "+2/0", "above_valence_edge_in_hse06_ev": {"mean": 0.91, "standard_deviation": 0.6, "sites": 6}, "below_conduction_edge_in_hse06_ev": {"mean": 4.56, "standard_deviation": 0.56, "sites": 6}, "above_valence_edge_by_site_in_hse06_ev": [1.94, 0.53, 0.8, 0.21, 1.16, 0.79], "above_valence_edge_where_all_carriers_are_on_or_beside_the_defect_in_hse06_ev": {"mean": 0.98, "standard_deviation": 0.64, "sites": 5}, "above_valence_edge_in_r2scan_ev": {"mean": 0.08, "standard_deviation": 0.6, "sites": 6}, "notes_on_hse06": ["At 1 of the 6 sites a carrier lies mainly on the film's atoms beyond the defect's first neighbours at charge +2, in a trap that the film has anyway or that the defect made."]}], "vertical_levels": [{"from_charge": "+2", "to_charge": "+1", "above_valence_edge_in_hse06_ev": {"mean": 2.74, "standard_deviation": 0.52, "sites": 5}, "below_conduction_edge_in_hse06_ev": {"mean": 2.7, "standard_deviation": 0.42, "sites": 5}, "above_valence_edge_by_site_in_hse06_ev": [3.34, null, 2.56, 3.01, 2.84, 1.97], "notes_on_hse06": ["At 1 of the 6 sites there is no value, as a carrier lay away from the defect, the orbital nearest the gap wasn't the defect's, the changed state wasn't found on it, or a calculation failed. Any mean leaves such sites out."]}, {"from_charge": "+1", "to_charge": "+2", "above_valence_edge_in_hse06_ev": {"mean": -0.2, "standard_deviation": 0.59, "sites": 4}, "below_conduction_edge_in_hse06_ev": {"mean": 5.65, "standard_deviation": 0.53, "sites": 4}, "above_valence_edge_by_site_in_hse06_ev": [0.54, null, -0.82, null, -0.06, -0.47], "notes_on_hse06": ["At 2 of the 6 sites there is no value, as a carrier lay away from the defect, the orbital nearest the gap wasn't the defect's, the changed state wasn't found on it, or a calculation failed. Any mean leaves such sites out.", "At 3 of the 6 sites it lies within the valence band."]}, {"from_charge": "+1", "to_charge": "0", "above_valence_edge_in_hse06_ev": {"mean": 2.76, "standard_deviation": 0.45, "sites": 5}, "below_conduction_edge_in_hse06_ev": {"mean": 2.68, "standard_deviation": 0.33, "sites": 5}, "above_valence_edge_by_site_in_hse06_ev": [3.52, null, 2.69, 2.55, 2.74, 2.32], "notes_on_hse06": ["At 1 of the 6 sites there is no value, as a carrier lay away from the defect, the orbital nearest the gap wasn't the defect's, the changed state wasn't found on it, or a calculation failed. Any mean leaves such sites out."]}, {"from_charge": "0", "to_charge": "+1", "above_valence_edge_in_hse06_ev": {"mean": -0.19, "standard_deviation": 0.17, "sites": 3}, "below_conduction_edge_in_hse06_ev": {"mean": 5.68, "standard_deviation": 0.12, "sites": 3}, "above_valence_edge_by_site_in_hse06_ev": [0.01, null, -0.29, null, null, -0.29], "notes_on_hse06": ["At 3 of the 6 sites there is no value, as a carrier lay away from the defect, the orbital nearest the gap wasn't the defect's, the changed state wasn't found on it, or a calculation failed. Any mean leaves such sites out.", "At 2 of the 6 sites it lies within the valence band."]}, {"from_charge": "0", "to_charge": "−1", "above_valence_edge_in_hse06_ev": {"mean": 6.25, "standard_deviation": 0.14, "sites": 4}, "below_conduction_edge_in_hse06_ev": {"mean": -0.79, "standard_deviation": 0.04, "sites": 4}, "above_valence_edge_by_site_in_hse06_ev": [null, 6.35, 6.32, 6.28, 6.05, null], "notes_on_hse06": ["At 2 of the 6 sites there is no value, as a carrier lay away from the defect, the orbital nearest the gap wasn't the defect's, the changed state wasn't found on it, or a calculation failed. Any mean leaves such sites out.", "At 4 of the 6 sites it lies within the conduction band."]}, {"from_charge": "−1", "to_charge": "0", "above_valence_edge_in_hse06_ev": {"mean": 3.05, "standard_deviation": 0.57, "sites": 6}, "below_conduction_edge_in_hse06_ev": {"mean": 2.42, "standard_deviation": 0.56, "sites": 6}, "above_valence_edge_by_site_in_hse06_ev": [3.72, 3.32, 2.06, 2.98, 2.85, 3.34]}], "u_by_charge_in_hse06_ev": {"+1": {"mean": 0.05, "standard_deviation": 0.4, "sites": 3}, "0": {"mean": 3.71, "standard_deviation": 0.43, "sites": 3}}, "states_in_hse06": [{"charge": "+2", "sites_by_where_its_carriers_lie": {"on or beside the defect": 5, "some trapped elsewhere in the film": 1}, "sites_where_it_is_the_lowest_of_the_charges_tried_somewhere_in_the_gap": 6, "sites_by_unpaired_electrons": {"0": 6}, "sites_with_a_new_bond_between_anions": {"O–O": 1}, "the_guests_spin_and_bonds_are_of": "the 5 of these sites with no carrier elsewhere", "bonds_of_the_added_Bi": {"O": {"mean_number": 5.6, "mean_length_angstrom": 2.09}}, "formation_energy_in_r2scan_ev": {"mean": 5.59, "standard_deviation": 0.59, "sites": 6}}, {"charge": "+1", "sites_by_where_its_carriers_lie": {"on or beside the defect": 5, "some trapped elsewhere in the film": 1}, "sites_where_it_is_the_lowest_of_the_charges_tried_somewhere_in_the_gap": 4, "sites_by_unpaired_electrons": {"1": 6}, "sites_by_element_with_most_spin": {"O": 5, "Bi": 1}, "the_guests_spin_and_bonds_are_of": "the 5 of these sites with no carrier elsewhere", "spin_on_the_added_Bi_where_the_state_has_unpaired_electrons": {"mean": 0.15, "standard_deviation": 0.09, "sites": 5}, "bonds_of_the_added_Bi": {"O": {"mean_number": 5.0, "mean_length_angstrom": 2.2}}, "formation_energy_in_r2scan_ev": {"mean": 5.53, "standard_deviation": 0.42, "sites": 6}}, {"charge": "0", "sites_by_where_its_carriers_lie": {"on or beside the defect": 6}, "sites_where_it_is_the_lowest_of_the_charges_tried_somewhere_in_the_gap": 6, "sites_by_unpaired_electrons": {"0": 6}, "bonds_of_the_added_Bi": {"O": {"mean_number": 4.0, "mean_length_angstrom": 2.21}, "Al": {"mean_number": 0.2, "mean_length_angstrom": 3.11}}, "formation_energy_in_r2scan_ev": {"mean": 5.74, "standard_deviation": 0.82, "sites": 6}}, {"charge": "−1", "sites_by_where_its_carriers_lie": {"on or beside the defect": 6}, "sites_where_it_is_the_lowest_of_the_charges_tried_somewhere_in_the_gap": 6, "sites_by_unpaired_electrons": {"1": 6}, "sites_by_element_with_most_spin": {"Bi": 6}, "spin_on_the_added_Bi_where_the_state_has_unpaired_electrons": {"mean": 0.52, "standard_deviation": 0.09, "sites": 6}, "bonds_of_the_added_Bi": {"O": {"mean_number": 3.5, "mean_length_angstrom": 2.28}, "Al": {"mean_number": 0.2, "mean_length_angstrom": 2.86}}, "formation_energy_in_r2scan_ev": {"mean": 9.75, "standard_deviation": 0.93, "sites": 6}}], "film": {"cells": 6, "atoms_in_a_cell": {"Al": 44, "O": 66}, "atoms_of_all_its_cells_by_number_of_bonds_in_r2scan": {"Al": {"4": 123, "5": 122, "6": 19}, "O": {"2": 13, "3": 342, "4": 41}}, "density_in_r2scan_rvv10_g_per_cm3": 3.18, "static_dielectric_constant_in_r2scan": 7.95, "electronic_dielectric_constant_in_r2scan": 2.79, "gap_in_hse06_ev": 5.46, "gap_in_r2scan_ev": 4.36, "cells_found_to_trap_one_hole_stably_with_nothing_added_in_hse06": "6 of 6", "level_of_that_hole_above_valence_edge_in_hse06_ev": {"mean": 0.62, "standard_deviation": 0.25, "sites": 6}, "cells_found_to_trap_one_electron_stably_with_nothing_added_in_hse06": "0 of 6"}, "run_times": ["a batch of r²SCAN relaxations in our DFT code, 121 runs (110 atoms): 11 to 848 s each on 16 vCPUs (AMD EPYC).", "a batch of r²SCAN single points in our DFT code, 6 runs (110 atoms): 9 to 12 s each on 16 vCPUs (AMD EPYC).", "a batch of HSE06 relaxations in our DFT code, 37 runs (110 atoms): 52 to 740 s each on 16 vCPUs (AMD EPYC).", "a batch of HSE06 single points in our DFT code, 12 runs (110 atoms): 19 to 560 s each on 16 vCPUs (AMD EPYC).", "a further HSE06 relaxation in our DFT code, 2 runs (110 atoms): 168 to 769 s each on 16 vCPUs (Intel Xeon).", "a further r²SCAN relaxation in our DFT code, 2 runs (110 atoms): 108 to 648 s each on 16 vCPUs (Intel Xeon).", "a further HSE06 single point in our DFT code, 2 runs (110 atoms): 330 to 626 s each on 8 vCPUs (Intel Xeon).", "a further HSE06 single point in our DFT code, with no result (110 atoms): 2 s on 8 vCPUs (Intel Xeon)."]}